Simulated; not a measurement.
{"formula": "PuOF2", "space_group": "C2/c", "property": "relaxed structure and formation energy", "method": {"name": "r²SCAN", "program": "dft", "known_error": "On compounds of Pa to Cm in our tests, with or without rVV10, it missed over 50 measured formation enthalpies by 0.07 to 0.08 eV per atom and 147 volumes by 2.2% on average."}, "notes": ["A learned potential took the relaxation's first steps, and DFT finished it. No distortion of lower symmetry was looked for, except any that an order of spins or orbitals brings, so the crystal may be unstable against one.", "The values with spin–orbit coupling rest on a further run, with no atom moved and the spins started along c. All the others leave it out. With Pa to Cm we haven't tested the coupling's effect on the formation energy against measurement, and it can differ much between functionals and between programs.", "The hull is built from a list of measured and predicted phases of these elements, in the same method. Most of those were relaxed by a learned potential and then loosely by DFT, which in a few left the potential's cell as it was.", "In our tests the cohesive energies of Th to Cm missed by up to 1 eV per atom.", "The density takes Pu's mass number as 244.", "The formation energy is relative to distorted δ-Pu (not its usual form, antiferromagnetic in r²SCAN, unlike the real metal), O₂ molecules and F₂ molecules.", "Our list of phases has no other structure of this formula, so none was compared.", "A partly filled 5f shell has several states in r²SCAN, and a calculation can end in one that is up to 0.1 eV per atom above the lowest, with another gap and another ranking of the magnetic orders.", "The moments on plutonium are the spins alone, without the orbital moment, which opposes the spin and is usually as large or larger. The real moments on plutonium, and their order, may be quite different, or they may vanish.", "Plutonium has no stable isotope, so this crystal is radioactive.", "r²SCAN can choose the wrong magnetic order, or give one to a crystal that really has none."], "caution": "Some of these results are doubtful; see the notes after them.", "values": {"formation_energy_eV_per_atom": -3.692, "energy_above_hull_meV_per_atom": 86, "cohesive_energy_eV_per_atom": 5.65, "band_gap_eV": 0.99, "gap_is_direct": true, "least_direct_gap_eV": 0.99, "density_g_per_cm3": 7.65, "volume_Å3_per_atom": 16.17, "magnetic_order": "ferromagnetic", "kind_of_order_is_decided_in_this_method": false, "net_moment_μB_per_formula_unit": 4.0, "formation_energy_with_spin_orbit_eV_per_atom": -3.725, "band_gap_with_spin_orbit_eV": 0.95, "dimensions_of_bonding": 3, "is_polar": false, "nearest_neighbours_Å": {"Pu–O": 2.22, "Pu–F": 2.24}, "neighbours": {"Pu": "3 O (2 at 2.22 and 1 at 2.23 Å) and 4 F (2 at 2.24 and 2 at 2.32 Å)", "O": "3 Pu (2 at 2.22 and 1 at 2.23 Å)", "F": "2 Pu at 2.24 and 2.32 Å (114° apart)"}, "shortest_distances_of_other_pairs_Å": {"Pu–Pu": 3.56}, "lowest_mixture_of_other_formulas": [{"formula": "PuF4", "space_group": "C2/c", "share_of_atoms": 0.625, "formation_energy_eV_per_atom": -3.897, "structure_is_from": "the Materials Project"}, {"formula": "PuO2", "space_group": "Fm-3m", "share_of_atoms": 0.375, "formation_energy_eV_per_atom": -3.581, "structure_is_from": "the Materials Project"}], "energy_above_that_mixture_meV_per_atom": 86}, "structure": {"cell": {"a": 7.12, "b": 9.195, "c": 4.257, "beta": 111.84}, "sites": [["Pu", "4e", 0, 0.1554, 0.25], ["O", "4e", 0, 0.9128, 0.25], ["F", "8f", 0.1622, 0.3569, 0.5636]], "relaxed_in": "r²SCAN", "before_relaxation": {"source": "a calculated one from the Alexandria database", "space_group": "C2/c", "cell": {"a": 7.188, "b": 9.388, "c": 4.219, "beta": 113.2}, "sites": [["Pu", "4e", 0, 0.1522, 0.25], ["O", "4e", 0, 0.9133, 0.25], ["F", "8f", 0.1641, 0.3533, 0.5781]]}}, "notes_on_the_results": {"notes": ["Through its 3 O and 4 F, Pu shares edges with 4 Pu, and corners with 2 Pu.", "The magnetic order is undecided, since the states that were compared may fill their orbitals differently.", "The band gap is direct, at Γ. Both edges of the gap belong to the majority spin. r²SCAN puts the filled 5f levels of plutonium too high and the empty ones too low, so the real gap may be much wider than r²SCAN's, as it was by 1.5 to 2 eV in our tests of three dioxides."]}, "run_times": {"relaxation_and_ground_state": ["The learned potential PET-OMat, first guess at the structure, which DFT may not use (8 atoms): 12 s on 4 vCPUs (AMD EPYC).", "r²SCAN single point, 9 runs (spin-polarised): from 39 s (8 atoms, 96 k-points, light settings) to 2.1 min (16 atoms, 48 k-points, light settings) on 4 vCPUs (Intel Xeon), summing to 10 min.", "r²SCAN single point, 18 runs (spin-polarised): from 16 s (16 atoms, 48 k-points, light settings) to 21 min (32 atoms, 96 k-points) on 16 vCPUs, summing to 71 min.", "r²SCAN single point (32 atoms, 96 k-points, spin-polarised): 11 min on 32 vCPUs (Intel Xeon).", "r²SCAN relaxation, 5 runs (spin-polarised): from 36 s (8 atoms, 175 k-points, 9 steps) to 8.1 min (16 atoms, 48 k-points, 6 steps) on 16 vCPUs, summing to 15 min.", "r²SCAN relaxation (32 atoms, 24 k-points, spin-polarised, 6 steps): 8.5 min on 32 vCPUs (Intel Xeon).", "r²SCAN relaxation, with its SCF unconverged (32 atoms, 24 k-points, spin-polarised): 2.0 min on 16 vCPUs (Intel Xeon).", "r²SCAN single point with band energies, 2 runs (8 atoms, 324 k-points, spin-polarised): 46 s (bands at 5 k-points) and 56 s (bands at 250 k-points) on 16 vCPUs (Intel Xeon).", "r²SCAN single point with band energies (8 atoms, 90 k-points, bands at 12 k-points, spin-polarised): 58 s on 4 vCPUs (Intel Xeon).", "r²SCAN+SOC single point with band energies (8 atoms, 90 k-points, bands at 12 k-points): 81 s on 16 vCPUs (Intel Xeon).", "Together these used 35 vCPU-hours."]}}